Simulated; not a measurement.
{"material": "amorphous SiO₂/largely crystalline HfO₂ with an oxide layer of 50% Na and 50% Ti", "family": "dipole layers between amorphous silica and largely crystalline hafnia", "design": {"dopant": "Ti", "codopant": "Na", "share": 50}, "added_cations_1e14_per_cm2": {"Na": 3.63, "Ti": 3.63}, "method": "Learned potentials made this structure. NEP89 quenched the two films, and PET-MAD relaxed them, and then, with every mass set to 25 u, melted the middle of the stack at 5000 K, held it at 3200 K for 4.5 ps, cooled it to 1400 K in 9 ps and then to 100 K, and relaxed it. r²SCAN at 500 eV (PAW, Γ point, dipole correction) then relaxed it for up to 12 steps, towards 0.12 eV/Å. Atoms tagged 0 stayed where the potentials put them, and those tagged 2 moved as one body. The undoped stacks' and crystalline oxides' values were calculated beforehand in the DFT code, with the same PAW files. A threshold shift is the vacuum step of a blank, which is the same stack with a layer of HfO₂, less this stack's.", "check_against_measurements": "This method missed its check: for six elements, differences between mean shifts were 0.32 V off, where 0.25 was allowed and predicting no change gives 0.44. That supports a large change's direction, and not its size. The other quantities are unchecked. No measured shift was compared for Na. Measured with Ti alone, in other stacks: about +0.25 V for 1 nm of its oxide (Maeng et al., Applied Physics Letters 96, 082905, 2010).", "limits": "There is no silicon channel, gate metal or fixed charge, and the layer was put at the interface by hand. The potentials have no explicit long-range electrostatics. PET-MAD's energies favour large dipoles more than r²SCAN's do, so it probably exaggerates differences between layers. The slab's free faces can set its gap. The melt's height is fixed by an assumed volume for each oxide, which the added thickness mostly repeats.", "note": "This is one small glass. Its step scatters from glass to glass by 0.6 to 1.2 V, depending on the layer, so only the mean of many is a prediction. A state's shares are as the DFT code divides it among the atoms, and another division would give other shares.", "zero_of_the_shifts": "The blank only adds HfO₂ to HfO₂, which should shift nothing, yet its vacuum step lies 0.26 ± 0.05 V from that of the stack with no layer, for an unknown cause. So the zero of these shifts is unsure by about that much, and those from the blank were mostly more negative than the measured ones.", "threshold_shift_of_all_cells_V": {"mean": -0.97, "standard_error": 0.075, "cells": 127, "mean_from_the_stack_with_no_layer": -0.704}, "r2SCAN": {"vacuum_step_hafnia_less_silica_eV": 0.07, "slab_gap_eV": 3.393, "highest_filled_state_shares": {"Si": 0.0, "O": 0.94, "Hf": 0.05, "Na": 0.0, "Ti": 0.0}, "lowest_empty_state_shares": {"Si": 0.01, "O": 0.18, "Hf": 0.01, "Na": 0.0, "Ti": 0.8}, "threshold_shift_V": -1.463, "largest_force_left_eV_per_angstrom": 0.051, "dopants": {"Na": {"effective_coordination_number": 4.21, "oxygen_bond_angstrom": 2.417, "share_of_its_oxygens_on_Si": 0.39, "share_of_its_oxygens_on_Hf": 0.44}, "Ti": {"effective_coordination_number": 4.19, "oxygen_bond_angstrom": 1.858, "share_of_its_oxygens_on_Si": 0.29, "share_of_its_oxygens_on_Hf": 0.5}}, "Si_O_Si_bridges": 46, "oxygens_on_one_Si": 4, "O_O_bonds": 0}, "structure_from_the_learned_potentials": {"cell_angstrom": [10.5, 10.5, 29.0], "elements": "Si O O O O O O O O O Si Si O Si O O O O O Si O O Si Si Si O O Si O O O O O Si Si Si Si O O O Si O Si O O Si O Si O O O O O O O Si Si O O Si O Si Si O O Si O O O O O Si Hf Hf O Hf Hf O O O Hf O Hf O O O O O O O O O O O Hf Hf O O O O O O O O O O O Hf O O O Hf O Hf Hf O Hf O O Hf O Hf Hf O O Hf O O Hf O O Hf Hf O Hf O O O Hf O Hf O O Hf O Na Na O Ti Na O O Ti O Ti O Ti O Na O O O", "tags": "010010000000111110100001100110100011110101010110101010110010011000011110111212122212222222211122112221121221121212111212122211122111212111121221111111111111111111", "positions_angstrom": [[1.001, 0.464, 6.473], [0.858, 9.161, 10.015], [0.733, 9.462, 5.847], [10.414, 1.648, 6.132], [3.02, 8.499, 11.67], [9.079, 9.995, 8.811], [3.467, 5.588, 7.686], [7.79, 6.24, 5.485], [2.524, 7.428, 5.86], [0.857, 7.606, 7.798], [3.625, 1.691, 6.937], [9.263, 5.832, 6.068], [9.967, 1.281, 13.038], [4.331, 9.398, 11.977], [5.754, 4.183, 11.413], [8.067, 4.24, 12.65], [7.542, 6.766, 12.102], [1.061, 4.887, 8.035], [1.569, 0.141, 11.944], [0.24, 6.236, 8.428], [2.949, 3.075, 7.424], [9.174, 3.035, 8.165], [0.988, 7.881, 6.196], [8.36, 5.782, 13.122], [2.319, 3.888, 11.416], [4.939, 6.402, 5.537], [7.831, 2.153, 6.107], [0.479, 1.351, 11.794], [0.175, 6.312, 10.068], [4.55, 7.909, 7.618], [4.893, 1.957, 10.399], [6.599, 3.22, 8.165], [0.977, 0.293, 8.079], [2.572, 4.368, 8.298], [7.34, 4.023, 11.271], [0.056, 10.366, 9.308], [0.52, 6.363, 11.659], [7.526, 9.054, 10.7], [10.41, 6.859, 5.476], [5.571, 8.406, 12.335], [3.802, 6.824, 6.652], [7.724, 2.547, 10.557], [9.294, 2.764, 6.541], [7.914, 4.813, 9.944], [5.089, 1.95, 6.269], [6.616, 7.789, 11.27], [2.768, 4.09, 9.873], [7.906, 3.385, 9.142], [1.126, 2.821, 11.606], [3.947, 0.714, 8.171], [6.003, 2.053, 12.913], [9.305, 6.053, 7.692], [10.229, 1.032, 10.391], [6.349, 5.993, 7.647], [1.784, 5.341, 11.968], [5.033, 2.767, 11.811], [7.565, 9.588, 9.141], [6.233, 4.165, 5.71], [0.7, 7.888, 12.192], [6.339, 5.727, 6.041], [6.504, 0.295, 8.915], [4.979, 0.647, 9.448], [1.539, 9.081, 11.478], [2.498, 0.951, 6.026], [7.126, 8.416, 8.122], [6.422, 2.822, 6.578], [9.533, 4.225, 5.816], [9.937, 5.871, 12.744], [5.835, 7.171, 9.98], [3.551, 3.268, 12.274], [4.639, 9.965, 10.48], [5.906, 7.376, 8.352], [1.896, 2.821, 19.383], [8.859, 3.023, 19.361], [8.005, 5.85, 14.66], [8.767, 7.05, 23.096], [5.343, 7.909, 19.317], [1.763, 8.304, 21.511], [2.446, 1.797, 17.586], [1.766, 0.329, 21.706], [3.516, 9.716, 21.995], [5.266, 8.304, 21.513], [5.14, 2.954, 19.374], [0.019, 5.9, 23.519], [3.516, 3.093, 23.466], [8.766, 5.577, 21.71], [0.016, 8.34, 23.468], [5.264, 3.053, 21.51], [7.012, 3.092, 23.465], [7.015, 8.342, 23.471], [3.517, 0.653, 23.52], [4.61, 3.844, 17.63], [1.82, 6.864, 17.727], [10.185, 5.734, 16.112], [3.516, 4.465, 21.995], [0.016, 9.714, 21.998], [1.774, 4.189, 17.821], [5.296, 9.326, 17.866], [0.016, 3.091, 23.464], [7.015, 0.652, 23.524], [1.766, 3.054, 21.51], [3.469, 6.986, 19.653], [0.048, 4.263, 19.83], [3.517, 5.902, 23.522], [3.464, 9.466, 19.815], [8.765, 8.304, 21.513], [5.268, 0.328, 21.706], [10.268, 0.168, 18.184], [1.623, 9.688, 17.983], [5.265, 5.579, 21.706], [3.208, 5.17, 15.868], [7.015, 9.715, 22.0], [3.526, 1.664, 19.789], [1.767, 7.049, 23.093], [3.143, 3.265, 16.286], [6.908, 0.62, 15.764], [6.966, 10.496, 17.731], [8.765, 0.328, 21.71], [7.108, 6.923, 19.443], [5.266, 1.8, 23.093], [3.51, 4.291, 19.843], [8.766, 1.8, 23.095], [5.265, 7.05, 23.096], [7.014, 5.903, 23.52], [7.099, 3.492, 15.528], [3.658, 0.202, 18.198], [4.482, 2.133, 15.226], [0.016, 0.652, 23.52], [1.767, 1.801, 23.093], [10.32, 7.003, 19.256], [10.445, 9.467, 19.907], [1.74, 8.173, 19.372], [7.014, 4.466, 21.995], [8.346, 1.29, 18.518], [0.017, 4.465, 21.994], [1.978, 2.337, 14.817], [7.0, 3.746, 19.786], [5.115, 6.658, 17.702], [8.611, 8.13, 19.477], [1.769, 5.579, 21.703], [0.205, 5.484, 18.005], [3.512, 8.343, 23.465], [8.765, 3.054, 21.511], [3.504, 5.664, 18.067], [1.413, 10.428, 14.566], [5.832, 5.556, 15.874], [7.885, 0.783, 12.039], [5.505, 1.335, 18.234], [3.111, 0.592, 14.66], [1.181, 5.036, 14.489], [9.944, 3.291, 14.938], [3.57, 10.238, 16.103], [6.274, 2.055, 14.894], [9.025, 4.153, 17.676], [0.292, 1.476, 14.806], [4.092, 10.427, 13.175], [8.88, 4.404, 15.768], [7.018, 9.527, 19.827], [1.856, 8.56, 15.998], [10.123, 0.88, 16.313], [8.727, 9.282, 17.77], [0.177, 1.756, 19.34]]}, "structure_after_r2SCAN": {"cell_angstrom": [10.5, 10.5, 29.0], "elements": "Si O O O O O O O O O Si Si O Si O O O O O Si O O Si Si Si O O Si O O O O O Si Si Si Si O O O Si O Si O O Si O Si O O O O O O O Si Si O O Si O Si Si O O Si O O O O O Si Hf Hf O Hf Hf O O O Hf O Hf O O O O O O O O O O O Hf Hf O O O O O O O O O O O Hf O O O Hf O Hf Hf O Hf O O Hf O Hf Hf O O Hf O O Hf O O Hf Hf O Hf O O O Hf O Hf O O Hf O Na Na O Ti Na O O Ti O Ti O Ti O Na O O O", "tags": "010010000000111110100001100110100011110101010110101010110010011000011110111212122212222222211122112221121221121212111212122211122111212111121221111111111111111111", "positions_angstrom": [[1.001, 0.464, 6.473], [0.831, 9.18, 10.018], [0.733, 9.462, 5.847], [10.414, 1.648, 6.132], [2.976, 8.549, 11.679], [9.079, 9.995, 8.811], [3.467, 5.588, 7.686], [7.79, 6.24, 5.485], [2.524, 7.428, 5.86], [0.857, 7.606, 7.798], [3.625, 1.691, 6.937], [9.263, 5.832, 6.068], [9.864, 1.373, 12.97], [4.28, 9.46, 11.991], [5.713, 4.22, 11.341], [8.004, 4.281, 12.633], [7.477, 6.785, 12.049], [1.061, 4.887, 8.035], [1.491, 0.187, 11.929], [0.24, 6.236, 8.428], [2.949, 3.075, 7.424], [9.174, 3.035, 8.165], [0.988, 7.881, 6.196], [8.279, 5.827, 13.096], [2.275, 3.933, 11.409], [4.939, 6.402, 5.537], [7.831, 2.153, 6.107], [0.414, 1.408, 11.763], [0.138, 6.34, 10.057], [4.55, 7.909, 7.618], [4.862, 1.99, 10.364], [6.599, 3.22, 8.165], [0.977, 0.293, 8.079], [2.572, 4.368, 8.298], [7.302, 4.051, 11.247], [0.045, 10.388, 9.308], [0.465, 6.399, 11.653], [7.498, 9.073, 10.698], [10.41, 6.859, 5.476], [5.524, 8.463, 12.337], [3.802, 6.824, 6.652], [7.699, 2.562, 10.557], [9.294, 2.764, 6.541], [7.91, 4.823, 9.919], [5.089, 1.95, 6.269], [6.554, 7.834, 11.266], [2.758, 4.116, 9.872], [7.906, 3.385, 9.142], [1.082, 2.868, 11.573], [3.947, 0.714, 8.171], [5.932, 2.123, 12.888], [9.305, 6.053, 7.692], [10.219, 1.094, 10.333], [6.349, 5.993, 7.647], [1.733, 5.384, 11.951], [4.982, 2.818, 11.77], [7.565, 9.588, 9.141], [6.233, 4.165, 5.71], [0.652, 7.922, 12.188], [6.339, 5.727, 6.041], [6.504, 0.295, 8.915], [4.977, 0.659, 9.449], [1.492, 9.123, 11.49], [2.498, 0.951, 6.026], [7.126, 8.416, 8.122], [6.422, 2.822, 6.578], [9.533, 4.225, 5.816], [9.861, 5.917, 12.719], [5.79, 7.2, 9.972], [3.511, 3.319, 12.256], [4.615, 9.991, 10.484], [5.906, 7.376, 8.352], [1.641, 3.004, 19.355], [8.608, 3.184, 19.342], [7.866, 5.947, 14.607], [8.499, 7.224, 23.064], [5.075, 8.087, 19.298], [1.495, 8.478, 21.48], [2.215, 1.99, 17.555], [1.498, 0.503, 21.675], [3.248, 9.89, 21.964], [4.998, 8.478, 21.482], [4.89, 3.138, 19.348], [-0.249, 6.074, 23.488], [3.248, 3.267, 23.435], [8.498, 5.751, 21.678], [-0.252, 8.514, 23.437], [4.996, 3.227, 21.479], [6.744, 3.266, 23.434], [6.747, 8.516, 23.44], [3.249, 0.827, 23.488], [4.385, 4.033, 17.597], [1.56, 7.037, 17.706], [9.98, 5.858, 16.08], [3.248, 4.639, 21.964], [-0.252, 9.889, 21.966], [1.538, 4.366, 17.779], [5.029, 9.51, 17.856], [-0.252, 3.266, 23.433], [6.747, 0.827, 23.493], [1.498, 3.229, 21.479], [3.205, 7.158, 19.631], [-0.203, 4.435, 19.792], [3.249, 6.076, 23.491], [3.201, 9.638, 19.794], [8.497, 8.478, 21.482], [5.0, 0.502, 21.674], [10.01, 0.333, 18.158], [1.385, 9.862, 17.953], [4.997, 5.753, 21.675], [2.963, 5.322, 15.816], [6.747, 9.889, 21.968], [3.27, 1.839, 19.764], [1.499, 7.223, 23.062], [2.945, 3.429, 16.261], [6.693, 0.76, 15.76], [6.712, 10.658, 17.74], [8.497, 0.502, 21.679], [6.84, 7.1, 19.411], [4.998, 1.974, 23.062], [3.256, 4.464, 19.805], [8.498, 1.974, 23.064], [4.997, 7.224, 23.064], [6.746, 6.077, 23.488], [6.905, 3.635, 15.506], [3.411, 0.389, 18.2], [4.301, 2.318, 15.164], [-0.252, 0.826, 23.489], [1.499, 1.976, 23.062], [10.05, 7.175, 19.217], [10.183, 9.642, 19.866], [1.479, 8.352, 19.345], [6.746, 4.64, 21.964], [8.107, 1.462, 18.48], [-0.251, 4.639, 21.963], [1.812, 2.469, 14.766], [6.749, 3.909, 19.75], [4.845, 6.85, 17.663], [8.351, 8.296, 19.451], [1.501, 5.754, 21.672], [-0.034, 5.646, 17.986], [3.244, 8.517, 23.434], [8.497, 3.228, 21.48], [3.249, 5.849, 18.043], [1.276, 10.567, 14.506], [5.629, 5.672, 15.9], [7.791, 0.826, 12.13], [5.266, 1.52, 18.215], [2.969, 0.748, 14.612], [1.001, 5.186, 14.503], [9.769, 3.402, 14.912], [3.381, 10.447, 16.079], [6.094, 2.19, 14.883], [8.794, 4.298, 17.648], [0.14, 1.6, 14.772], [4.009, 10.515, 13.152], [8.701, 4.51, 15.758], [6.758, 9.704, 19.793], [1.647, 8.731, 15.974], [9.946, 0.987, 16.255], [8.468, 9.452, 17.744], [-0.07, 1.933, 19.288]]}, "run_times": ["melt and quench of 2 cells with the learned potential PET-MAD, 64 runs (162 atoms): 1,758 to 5,861 s each on 4 vCPUs (AMD EPYC, Intel Xeon).", "r²SCAN relaxation, 127 runs (162 atoms): 90 to 885 s each on 16 vCPUs (AMD EPYC, Intel Xeon).", "HSE06 single point, 4 runs (162 atoms): 445 to 780 s each on 16 vCPUs (AMD EPYC, Intel Xeon)."]}